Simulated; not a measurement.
{"formula": "La11Co5In", "space_group": "C2/m", "property": "plasma frequency and Fermi velocity", "method": {"name": "r²SCAN", "program": "The DFT code and BoltzTraP2 26.3.1", "known_error": "In our tests on 28 metals, its plasma frequencies missed the measured ones by 13% in the median and were mostly too high, most of all in the magnets Fe and FeSn, at 1.7 and 2.6 times the measured."}, "notes": ["BoltzTraP2 interpolated the bands from 2480 irreducible k-points. The sums over the Fermi surface are at 300 K, without spin–orbit coupling. The plasma frequency is Drude's, unscreened. All electrons are taken to have one mean free path λ, which isn't calculated. Correlations that make electrons heavier are left out.", "These are the figures of the magnetic order that is given, and can change much with that order.", "The remaining notes are on the crystal's structure and ground state.", "r²SCAN puts the magnetic metals Cr, Fe and Co too low in energy beside many of their compounds, so one that has been made can seem unstable, most of all where that element is among its competing phases."], "caution": "The crystal's structure or ground state is in some doubt; see the notes after the results.", "structure": {"cell": {"a": 11.201, "b": 13.736, "c": 6.955, "beta": 114.23}, "sites": [["La", "2a", 0, 0, 0], ["La", "4i", 0.3482, 0, 0.1302], ["La", "8j", 0.0873, 0.2313, 0.8114], ["La", "8j", 0.2119, 0.3774, 0.4462], ["Co", "2d", 0, 0.5, 0.5], ["Co", "8j", 0.176, 0.1794, 0.1865], ["In", "2c", 0, 0, 0.5]], "relaxed_in": "r²SCAN", "starting_structure": "a calculated one from the Alexandria database"}, "values": {"plasma_frequency_eV": 1.83, "rms_fermi_velocity_1e5_m_per_s": 2.21, "resistivity_times_mean_free_path_1e-16_ohm_m2": 35.3, "lowest_plasma_frequency_eV": 1.57, "highest_plasma_frequency_eV": 2.14, "resistivity_times_mean_free_path_along_best_axis_1e-16_ohm_m2": 26.8, "resistivity_times_mean_free_path_along_worst_axis_1e-16_ohm_m2": 43.5, "spin_polarisation_of_current_percent": 1}, "ground_state": {"method": "r²SCAN", "program": "dft", "energy_above_hull_meV_per_atom": 90, "magnetic_order": "ferromagnetic", "kind_of_order_is_decided_in_this_method": false}, "notes_on_the_results": {"notes": ["The plasma frequency is 2.14 eV at 18° from a, 1.72 at 18° from the normal to the ab plane and 1.57 along b, with a root mean square of 1.83.", "The resistivity times λ is 26.8 × 10⁻¹⁶ Ω m² at 4° from [10−1], 40.4 at 20° from the normal to the ab plane and 43.5 along b, with a harmonic mean of 35.3.", "The mean plasma frequency is 1.29 eV for the majority spin and 1.29 eV for the minority spin, which add in squares. In these sums the two spins have 0.38 and 0.37 states per eV and atom, with root-mean-square velocities of 2.21 and 2.21 × 10⁵ m/s. With one relaxation time, the current's spin polarisation is 1%, in favour of the majority spin.", "The remaining notes are on the crystal's structure and ground state.", "The magnetic order is undecided, since no order with opposed spins was tried. DFT often gives a metal weak moments that the real one lacks, so this one's may not be real."]}, "run_times": {"this_property": ["r²SCAN single point with band energies, 16 runs (17 atoms, 175 k-points, spin-polarised): from 2.0 min (bands at 54 k-points) to 7.8 min (bands at 334 k-points) on 16 vCPUs, summing to 70 min.", "BoltzTraP2, band interpolation and Boltzmann transport, 5 runs (17 atoms): from 7 s (22 bands, 54 irreducible k-points) to 48 s (22 bands, 2,480 irreducible k-points) on 4 vCPUs (AMD EPYC), summing to 80 s.", "Together these used 19 vCPU-hours."]}}